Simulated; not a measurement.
{"step": "Si2H6* + Cl* → SiH3SiH2* + HCl*", "face": "MnP-type RhSi(011)", "about": "Part of a network of reactions for the thermal atomic layer deposition of RhSi on itself. The slab was cut from the crystal at rev-vdW-DF2's lattice (a = 5.570, b = 3.107, c = 6.393 Å), and is 7.0 Å thick, with its lowest 50% of atoms held and Si outermost. In rev-vdW-DF2 it had the lowest surface energy of 38 endings of 9 low-index faces that aren't polar, each in its smallest cell, at chemical potentials midway between those of the film's equilibria with its two neighbouring solids. In rev-vdW-DF2's tests of this slab with Cl, CO and an adatom, a finer k-mesh than the energies' moved an energy of adsorption by up to 0.02 eV (1.2%), and more held layers by 0.05 eV (3.8%), where the percentages are of those energies' mean size. The film is taken to be this form of the crystal, though it may grow in another, or be amorphous.", "method": "Plane-wave PAW DFT in our DFT code. rev-vdW-DF2 made the structures and vibrations, from starts that learned potentials proposed, and r²SCAN+rVV10, optB88-vdW and RPBE are single points on those structures. optB88-vdW is close kin to rev-vdW-DF2, so their agreement shows little, and RPBE has no dispersion, so it binds large fragments too weakly. A star marks what is adsorbed. Each fragment is alone in its cell on a clean face, where a film that grows is crowded and rough. Energies are electronic, with no zero-point energy unless they say so. The slab is Rh48Si48, with its lowest 48 atoms held, in a cell of 1.58 nm² by 25 Å, with a dipole correction. Its k-mesh is 2×2 shifted for structures and 2×2 shifted for energies, which are extrapolated from a Gaussian smearing of 0.2 eV. Each energy had a search for lower electronic states. rev-vdW-DF2's also tested for a magnet, and the other methods have spin only where it found one. Wavenumbers are with the slab held still, so by the reduced mass the stretch of a bond to one of its atoms is too low, by up to about half where that atom is much the lighter. Reactants and products are each at their lowest found, and apart, from runs that aren't among those timed here. For a metal complex that any cycle doses, a whole silane, H2, O2, O3 and N2O, that is only among the forms in which it lands from the gas. Atoms count as bonded within 1.22 times the sum of their covalent radii plus 0.1 Å, and hollows of different stacking aren't told apart.", "search": "The learned potential PET-MAD began 36 scans and 80 guesses with the bonds half made, and refined the lowest, which it also tried at 24 other places. Another learned potential climbed from 32 copies of the lowest tops. A second search began from a low pose of Si2H6* that DFT had relaxed. DFT tried 4 of the lowest paths, and a lower one may exist. Moves between sites and conformers are taken to be faster than the step. One calculator jumped between all these structures, which is the likely cause of any warning on its trajectory's energy.", "known_errors": ["Against 15 barriers of small molecules on Ru, Rh, Ir and NiAl, derived from measurements (three are those of functionals that match molecular beams, one of them RPBE), the mean absolute error was 0.41 eV (46% of the mean size) in rev-vdW-DF2, 0.50 (55%) in r²SCAN+rVV10, 0.35 (39%) in optB88-vdW and 0.16 (18%) in RPBE. On average rev-vdW-DF2 put the 7 from the gas 0.56 eV (77%) too low, the 5 splittings on the surface 0.29 eV (31%) too low and the 3 recombinations 0.28 eV (22%) too high. In rev-vdW-DF2, 29 differences between them of over 0.2 eV (0.87 on average) were 58% off, and 86% had the right sign. So rev-vdW-DF2 missed our pass mark (0.2 eV and 25%, with differences under 50% off and 85% right in sign). RPBE met it. Trends between faces are barely tested. No measured case had a halogen, a precursor or a large ligand, or was on Mo or a silicide.", "A random 162 steps were searched again on PET-MAD alone, about three times as hard and from another seed. In rev-vdW-DF2 its top was over 0.1 eV lower (about 14% of a typical barrier) in 24, and that much higher in 11. Only 10 of the lower ones were converged saddles that lead to the products, and those were at most 0.5 eV lower.", "As a test of the program alone, VASP made r²SCAN+rVV10 single points on the same structures for 1099 steps of smaller fragments without spin. Its barriers differed from our DFT code's by a mean 0.004 eV (0.6% of their mean size), and by at most 0.03."], "outcome": "The top is a saddle that was converged on DFT's forces, with a negative curvature along its mode. DFT relaxations from its two sides gave the structures before and after it. Those could stop at 0.05 eV/Å, so either may be a shelf and no true minimum.", "top_above_the_reactants_eV": {"rev-vdW-DF2": 1.47, "r²SCAN+rVV10": 1.57, "optB88-vdW": 1.54, "RPBE": 1.55, "range": "0.10 eV, 7% of their mean size (0.10 eV without RPBE)"}, "rates": {"about": "By transition-state theory, at kT/h over the highest in free energy of the top and the two sides, with no tunnelling, diffusion or count of equivalent paths. Where two fragments meet, a constant is per site, and is to be multiplied by both coverages. The adsorbate's atoms vibrate harmonically on a rigid slab, with imaginary modes and those under 50 cm⁻¹ raised to that, which understates the entropy of what is loosely bound.", "°C": [200, 300, 400], "forward": {"rev-vdW-DF2_zero_point_change_to_the_top_eV": -0.13, "rev-vdW-DF2_prefactor_over_the_top_at_300_°C_per_s": "2.1e+13", "log10_rate_constant_per_s": {"rev-vdW-DF2": [-1.1, 1.5, 3.3], "r²SCAN+rVV10": [-2.1, 0.6, 2.6], "optB88-vdW": [-1.8, 0.9, 2.8], "RPBE": [-1.9, 0.8, 2.7], "range": [1.0, 0.9, 0.7], "range_without_RPBE": [1.0, 0.9, 0.7]}}, "backward": {"rev-vdW-DF2_zero_point_change_to_the_top_eV": -0.1, "rev-vdW-DF2_prefactor_over_the_top_at_300_°C_per_s": "8.7e+11", "log10_rate_constant_per_s": {"rev-vdW-DF2": [4.2, 5.6, 6.5], "r²SCAN+rVV10": [3.6, 5.0, 6.1], "optB88-vdW": [3.3, 4.9, 5.9], "RPBE": [2.4, 4.1, 5.3], "range": [1.8, 1.5, 1.2], "range_without_RPBE": [0.9, 0.7, 0.6]}}}, "in_rev-vdW-DF2": {"apart": {"Si2H6*": "Si to 2 Rh and 1 Si (×2); H to 1 Rh (×2)", "Cl*": "Cl to 1 Si", "HCl*": "no bond to the slab", "SiH3SiH2*": "Si to 2 Rh; Si to 1 Rh and 1 Si; H to 1 Si"}, "along_the_path": {"before": {"eV_against_the_top_on_the_structures_mesh": -1.18, "parting_Si5–H6_Å": 1.81, "forming_H6–Cl9_Å": 2.99, "bonded": "Si to 1 Rh; H to 1 Rh (×2); Si to 1 Rh and 1 Si; H to 1 Si; Cl to 1 Si"}, "top": {"eV_against_the_top_on_the_structures_mesh": 0.0, "parting_Si5–H6_Å": 2.2, "forming_H6–Cl9_Å": 1.49, "bonded": "Si to 1 Rh; H to 1 Rh; Si to 1 Rh and 1 Si; H to 1 Si; Cl to 1 Si"}, "after": {"eV_against_the_top_on_the_structures_mesh": -0.78, "parting_Si5–H6_Å": 3.85, "forming_H6–Cl9_Å": 1.34, "bonded": "H to 1 Rh; Si to 2 Rh; H to 1 Si"}}, "at_the_top": {"bonds_to_the_slab_Å": {"Si1–Rh(s)": [2.54], "H4–Rh(s)": [1.65], "Si5–Rh(s)": [2.35], "Si5–Si(s)": [2.55], "H7–Si(s)": [1.67], "Cl9–Si(s)": [2.59]}, "own_bonds_Å": {"Si1–H2": 1.5, "Si1–H3": 1.51, "Si1–H4": 1.76, "Si1–Si5": 2.35, "Si5–H7": 1.68, "Si5–H8": 1.5, "H6–Cl9": 1.49}, "bader_charge_e": -0.21, "bader_charges_e": {"Si1": 1.69, "H2": -0.65, "H3": -0.63, "H4": -0.3, "Si5": 1.22, "H6": 0.21, "H7": -0.71, "H8": -0.61, "Cl9": -0.42}, "work_function_eV": {"clean": 4.84, "with_it": 4.8}, "d_band_centre_of_the_bonded_atoms_when_clean_eV": -2.08, "largest_move_of_a_slab_atom_Å": 0.31, "wavenumbers_cm-1": "417i 62 81 99 134 143 201 258 284 327 418 427 491 568 611 647 687 709 797 899 923 1275 1400 1722 2055 2084 2088", "structure_Å": "Si1 0.00 0.00 2.04; H2 0.69 -1.19 2.64; H3 -0.02 1.01 3.16; H4 1.04 1.19 1.28; Si5 -2.28 -0.48 1.67; H6 -2.56 -2.61 1.20; H7 -2.64 1.17 1.69; H8 -3.07 -0.70 2.92; Cl9 -2.03 -3.59 2.20; Rh(s) 1.00 0.53 -0.24; Rh(s) -3.13 -1.07 -0.44; Si(s) -2.98 1.37 0.06; Si(s) -0.77 -4.28 0.04"}}, "notes": ["Past the top further bonds part, to give SiH3SiH* + HCl* + H*, so the path doesn't end at the equation's products, and any backward rate follows only from detailed balance."], "run_times": ["a search for a fragment's poses with the learned potential PET-MAD (104 atoms): 358 s on 16 vCPUs (AMD EPYC).", "a search for a step's saddles with the learned potential PET-MAD, 2 runs (105 atoms): 4,875 to 5,488 s each on 16 vCPUs (Intel Xeon).", "rev-vdW-DF2 search for a saddle and its ends in our DFT code, with the learned potential PET-MAD choosing the steps, 2 runs (105 atoms): 1,148 to 1,359 s each on 16 vCPUs (AMD EPYC).", "rev-vdW-DF2 relaxation of a slab in our DFT code (96 atoms): 34 s on 16 vCPUs (AMD EPYC).", "rev-vdW-DF2 single point on a slab in our DFT code, with a search for lower electronic states, 3 runs (96 to 105 atoms): 30 to 312 s each on 16 vCPUs (AMD EPYC, Intel Xeon).", "r²SCAN+rVV10 single point on a slab in our DFT code, with a search for lower electronic states, 2 runs (96 to 105 atoms): 138 to 425 s each on 16 vCPUs (AMD EPYC, Intel Xeon).", "optB88-vdW single point on a slab in our DFT code, with a search for lower electronic states, 2 runs (96 to 105 atoms): 26 to 47 s each on 16 vCPUs (AMD EPYC, Intel Xeon).", "RPBE single point on a slab in our DFT code, with a search for lower electronic states, 2 runs (96 to 105 atoms): 19 to 30 s each on 16 vCPUs (AMD EPYC, Intel Xeon).", "searches for saddles and their ends with a learned potential, and not DFT (105 atoms): 49 s on one shared H100.", "rev-vdW-DF2 force constants of an adsorbate by finite differences in our DFT code, 2 runs (105 atoms): 498 to 601 s each on 16 vCPUs (AMD EPYC, Intel Xeon)."]}